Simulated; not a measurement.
{"material": "amorphous SiO₂/largely crystalline HfO₂ with an oxide layer of 50% In and 50% Ti", "family": "dipole layers between amorphous silica and largely crystalline hafnia", "design": {"dopant": "In", "codopant": "Ti", "share": 50}, "added_cations_1e14_per_cm2": {"In": 3.63, "Ti": 3.63}, "method": "Learned potentials made this structure. NEP89 quenched the two films, and PET-MAD relaxed them, and then, with every mass set to 25 u, melted the middle of the stack at 5000 K, held it at 3200 K for 4.5 ps, cooled it to 1400 K in 9 ps and then to 100 K, and relaxed it. r²SCAN at 500 eV (PAW, Γ point, dipole correction) then relaxed it for up to 12 steps, towards 0.12 eV/Å. Atoms tagged 0 stayed where the potentials put them, and those tagged 2 moved as one body. The undoped stacks' and crystalline oxides' values were calculated beforehand in the DFT code, with the same PAW files. A threshold shift is the vacuum step of a blank, which is the same stack with a layer of HfO₂, less this stack's.", "check_against_measurements": "This method missed its check: for six elements, differences between mean shifts were 0.32 V off, where 0.25 was allowed and predicting no change gives 0.44. That supports a large change's direction, and not its size. The other quantities are unchecked. No measured shift was compared for In. Measured with Ti alone, in other stacks: about +0.25 V for 1 nm of its oxide (Maeng et al., Applied Physics Letters 96, 082905, 2010).", "limits": "There is no silicon channel, gate metal or fixed charge, and the layer was put at the interface by hand. The potentials have no explicit long-range electrostatics. PET-MAD's energies favour large dipoles more than r²SCAN's do, so it probably exaggerates differences between layers. The slab's free faces can set its gap. The melt's height is fixed by an assumed volume for each oxide, which the added thickness mostly repeats.", "note": "This is one small glass. Its step scatters from glass to glass by 0.6 to 1.2 V, depending on the layer, so only the mean of many is a prediction. A state's shares are as the DFT code divides it among the atoms, and another division would give other shares.", "zero_of_the_shifts": "The blank only adds HfO₂ to HfO₂, which should shift nothing, yet its vacuum step lies 0.26 ± 0.05 V from that of the stack with no layer, for an unknown cause. So the zero of these shifts is unsure by about that much, and those from the blank were mostly more negative than the measured ones. This layer's mean shift is negative from the blank and positive from the stack with no layer, so the calculation doesn't show which way it moves a threshold.", "threshold_shift_of_all_cells_V": {"mean": -0.048, "standard_error": 0.059, "cells": 126, "mean_from_the_stack_with_no_layer": 0.223}, "r2SCAN": {"vacuum_step_hafnia_less_silica_eV": -1.238, "slab_gap_eV": 2.667, "highest_filled_state_shares": {"O": 0.95, "Si": 0.0, "Hf": 0.05, "In": 0.0, "Ti": 0.0}, "lowest_empty_state_shares": {"O": 0.21, "Si": 0.0, "Hf": 0.03, "In": 0.02, "Ti": 0.74}, "threshold_shift_V": -0.351, "largest_force_left_eV_per_angstrom": 0.098, "dopants": {"In": {"effective_coordination_number": 4.35, "oxygen_bond_angstrom": 2.078, "share_of_its_oxygens_on_Si": 0.73, "share_of_its_oxygens_on_Hf": 0.4}, "Ti": {"effective_coordination_number": 4.25, "oxygen_bond_angstrom": 1.872, "share_of_its_oxygens_on_Si": 0.24, "share_of_its_oxygens_on_Hf": 0.71}}, "Si_O_Si_bridges": 40, "oxygens_on_one_Si": 16, "O_O_bonds": 0}, "structure_from_the_learned_potentials": {"cell_angstrom": [10.5, 10.5, 29.0], "elements": "O Si O O Si O O O O O O O Si Si O O Si Si O O Si O O O O O O Si Si O Si Si O Si Si Si O Si O O O Si Si O O O O O Si Si O O Si Si O O O O O O Si O O O O Si O O O O Si O O O O Hf O O Hf O O O O O O O Hf O O O O O O Hf O O O O Hf O O O Hf Hf O O Hf Hf O O O O O O O O Hf O Hf O Hf Hf O Hf O Hf O Hf O Hf Hf O Hf O O Hf O Hf Hf O O Hf O Hf In Ti Ti In Ti O O O O O In O Ti O O O O O O O In O", "tags": "1110101000100111000001001001111110110001010111110001001000010100101100101222221122111122212121221122121111222111111212221222212121112121222112111111111111111111111111", "positions_angstrom": [[4.251, 3.669, 10.588], [9.563, 8.83, 14.114], [10.322, 1.87, 10.797], [10.174, 3.996, 5.269], [8.062, 3.72, 13.022], [6.128, 1.006, 5.747], [5.59, 1.311, 10.229], [4.032, 7.667, 8.37], [0.287, 7.834, 7.585], [8.171, 8.088, 7.934], [3.717, 0.681, 12.05], [9.475, 1.37, 5.66], [5.433, 10.312, 6.641], [3.102, 4.043, 9.523], [9.921, 8.609, 9.924], [8.934, 10.409, 11.523], [9.619, 8.668, 8.335], [2.504, 10.096, 6.903], [2.319, 4.42, 5.647], [2.261, 8.677, 6.101], [0.765, 8.012, 6.04], [7.093, 7.102, 10.008], [1.303, 0.606, 6.53], [10.314, 9.224, 5.43], [1.842, 2.864, 15.494], [5.412, 8.695, 6.324], [7.575, 3.194, 5.571], [2.828, 6.528, 11.037], [5.008, 0.159, 11.192], [4.35, 6.454, 11.436], [6.669, 9.433, 13.546], [8.808, 1.418, 10.992], [10.231, 4.248, 9.915], [4.936, 7.294, 7.066], [2.529, 6.462, 13.94], [0.723, 3.187, 10.684], [6.409, 2.52, 7.873], [6.594, 1.3, 8.934], [6.242, 6.45, 7.513], [2.342, 5.393, 10.015], [8.523, 5.543, 8.493], [10.132, 9.296, 11.376], [10.264, 0.127, 6.314], [8.06, 1.375, 9.562], [1.417, 3.415, 12.177], [5.112, 3.8, 16.312], [1.96, 2.87, 9.665], [6.18, 10.262, 12.246], [9.132, 2.937, 5.977], [0.816, 5.0, 5.901], [6.099, 10.469, 8.124], [2.405, 7.944, 10.374], [6.217, 2.586, 6.248], [9.75, 4.507, 8.367], [9.856, 8.242, 12.616], [9.269, 3.171, 7.582], [0.504, 5.069, 7.499], [4.152, 6.164, 6.19], [0.719, 6.55, 5.337], [4.53, 9.397, 10.312], [3.755, 4.588, 6.42], [7.311, 3.269, 14.47], [2.544, 9.824, 8.495], [3.454, 4.271, 7.984], [1.08, 9.944, 11.611], [7.463, 6.754, 8.506], [4.08, 5.947, 14.332], [8.033, 2.478, 11.99], [3.888, 0.28, 6.5], [4.923, 3.544, 5.922], [3.371, 8.748, 9.374], [9.679, 10.195, 7.777], [6.222, 5.642, 18.589], [2.598, 2.47, 21.711], [10.372, 2.462, 21.906], [4.002, 7.712, 22.201], [2.63, 0.714, 23.662], [7.882, 0.714, 23.662], [5.643, 4.639, 14.598], [2.041, 0.745, 19.769], [10.366, 5.959, 21.91], [7.876, 4.213, 23.677], [0.344, 9.758, 14.554], [2.744, 0.737, 14.668], [3.577, 4.203, 20.026], [6.52, 6.263, 15.622], [9.249, 4.209, 22.201], [2.626, 4.211, 23.672], [0.192, 0.707, 23.721], [5.739, 9.702, 14.86], [2.59, 5.956, 21.714], [6.876, 4.859, 12.76], [7.84, 5.957, 21.716], [7.897, 6.179, 19.656], [7.849, 2.473, 21.716], [10.373, 9.457, 21.902], [0.515, 2.403, 18.084], [3.926, 7.576, 20.095], [1.34, 2.462, 23.294], [7.879, 7.71, 23.667], [1.417, 7.734, 19.101], [5.438, 7.717, 23.731], [5.16, 7.433, 18.585], [1.086, 0.809, 15.732], [3.716, 5.994, 18.037], [7.456, 8.327, 17.373], [4.002, 4.213, 22.201], [6.591, 2.465, 23.298], [5.119, 9.461, 21.909], [7.519, 0.645, 16.132], [8.858, 0.721, 20.156], [8.783, 4.173, 19.924], [9.153, 7.663, 20.106], [5.876, 2.881, 19.337], [9.261, 7.631, 15.176], [0.188, 7.71, 23.726], [4.775, 4.15, 18.355], [5.442, 0.713, 23.724], [9.254, 7.708, 22.198], [5.435, 4.213, 23.73], [8.133, 9.412, 19.424], [4.008, 0.715, 22.197], [2.627, 7.71, 23.668], [6.586, 5.962, 23.301], [5.123, 2.466, 21.908], [7.659, 2.233, 19.575], [5.116, 5.965, 21.915], [1.11, 9.672, 18.906], [2.597, 9.46, 21.713], [2.412, 6.174, 19.609], [9.994, 4.122, 18.133], [6.715, 0.246, 18.628], [1.339, 9.457, 23.293], [9.879, 4.195, 16.068], [7.849, 9.46, 21.714], [8.405, 2.314, 15.862], [0.185, 4.209, 23.727], [9.259, 0.709, 22.196], [6.589, 9.462, 23.295], [3.259, 2.834, 17.741], [4.78, 1.114, 16.483], [1.335, 5.957, 23.298], [6.67, 7.863, 19.809], [2.074, 2.644, 19.365], [4.874, 7.825, 15.15], [3.73, 2.424, 15.798], [8.103, 6.997, 16.437], [2.278, 9.841, 13.198], [6.038, 10.388, 16.86], [1.469, 5.524, 14.729], [2.852, 8.069, 14.277], [9.536, 4.225, 13.376], [2.0, 6.4, 12.43], [8.887, 5.96, 17.81], [3.392, 2.745, 12.194], [4.851, 8.714, 17.078], [0.466, 3.96, 14.644], [9.755, 9.668, 18.35], [10.03, 1.883, 14.916], [8.195, 9.705, 13.967], [8.326, 2.859, 17.774], [4.309, 3.149, 14.031], [6.315, 7.85, 13.307], [1.068, 4.637, 19.278], [6.301, 6.58, 11.688], [1.745, 10.197, 17.162]]}, "structure_after_r2SCAN": {"cell_angstrom": [10.5, 10.5, 29.0], "elements": "O Si O O Si O O O O O O O Si Si O O Si Si O O Si O O O O O O Si Si O Si Si O Si Si Si O Si O O O Si Si O O O O O Si Si O O Si Si O O O O O O Si O O O O Si O O O O Si O O O O Hf O O Hf O O O O O O O Hf O O O O O O Hf O O O O Hf O O O Hf Hf O O Hf Hf O O O O O O O O Hf O Hf O Hf Hf O Hf O Hf O Hf O Hf Hf O Hf O O Hf O Hf Hf O O Hf O Hf In Ti Ti In Ti O O O O O In O Ti O O O O O O O In O", "tags": "1110101000100111000001001001111110110001010111110001001000010100101100101222221122111122212121221122121111222111111212221222212121112121222112111111111111111111111111", "positions_angstrom": [[4.125, 3.663, 10.575], [9.236, 8.653, 14.09], [10.209, 1.865, 10.896], [10.174, 3.996, 5.269], [7.743, 3.677, 13.032], [6.128, 1.006, 5.747], [5.519, 1.318, 10.177], [4.032, 7.667, 8.37], [0.287, 7.834, 7.585], [8.171, 8.088, 7.934], [3.594, 0.657, 11.961], [9.475, 1.37, 5.66], [5.433, 10.312, 6.641], [2.993, 4.027, 9.491], [9.83, 8.594, 9.929], [8.789, 10.387, 11.581], [9.619, 8.668, 8.335], [2.504, 10.096, 6.903], [2.319, 4.42, 5.647], [2.261, 8.677, 6.101], [0.765, 8.012, 6.04], [7.044, 7.07, 10.008], [1.303, 0.606, 6.53], [10.314, 9.224, 5.43], [1.362, 2.818, 15.333], [5.412, 8.695, 6.324], [7.575, 3.194, 5.571], [2.623, 6.503, 11.006], [4.922, 0.168, 11.132], [4.116, 6.408, 11.512], [6.376, 9.389, 13.5], [8.697, 1.4, 11.058], [10.148, 4.23, 9.917], [4.936, 7.294, 7.066], [2.174, 6.429, 13.865], [0.619, 3.163, 10.67], [6.409, 2.52, 7.873], [6.594, 1.3, 8.934], [6.242, 6.45, 7.513], [2.218, 5.387, 9.935], [8.523, 5.543, 8.493], [9.942, 9.234, 11.407], [10.264, 0.127, 6.314], [8.037, 1.359, 9.585], [1.301, 3.459, 12.126], [4.56, 3.872, 16.298], [1.843, 2.849, 9.619], [6.07, 10.298, 12.207], [9.132, 2.937, 5.977], [0.816, 5.0, 5.901], [6.099, 10.469, 8.124], [2.314, 7.944, 10.334], [6.217, 2.586, 6.248], [9.75, 4.507, 8.367], [9.552, 8.136, 12.572], [9.269, 3.171, 7.582], [0.504, 5.069, 7.499], [4.152, 6.164, 6.19], [0.719, 6.55, 5.337], [4.485, 9.353, 10.315], [3.755, 4.588, 6.42], [6.952, 3.238, 14.461], [2.544, 9.824, 8.495], [3.454, 4.271, 7.984], [0.886, 9.864, 11.662], [7.463, 6.754, 8.506], [3.69, 5.854, 14.268], [7.825, 2.428, 12.009], [3.888, 0.28, 6.5], [4.923, 3.544, 5.922], [3.331, 8.72, 9.366], [9.679, 10.195, 7.777], [5.352, 5.789, 18.532], [1.529, 2.627, 21.628], [9.304, 2.619, 21.823], [2.933, 7.869, 22.118], [1.562, 0.87, 23.579], [6.813, 0.871, 23.58], [5.262, 4.586, 14.586], [1.902, 0.866, 19.795], [9.297, 6.116, 21.827], [6.807, 4.37, 23.594], [-0.002, 9.551, 14.576], [2.364, 0.718, 14.571], [2.734, 4.361, 19.959], [6.094, 6.277, 15.569], [8.18, 4.366, 22.119], [1.557, 4.368, 23.589], [-0.877, 0.864, 23.638], [5.299, 9.682, 14.695], [1.521, 6.113, 21.631], [6.577, 4.808, 12.724], [6.771, 6.114, 21.633], [7.032, 6.305, 19.557], [6.78, 2.63, 21.633], [9.304, 9.614, 21.82], [-0.282, 2.408, 18.432], [2.979, 7.79, 20.006], [0.271, 2.618, 23.211], [6.81, 7.867, 23.584], [0.539, 7.865, 18.972], [4.369, 7.874, 23.648], [4.253, 7.554, 18.535], [0.669, 0.638, 15.588], [2.843, 6.109, 17.956], [7.128, 8.531, 17.201], [2.933, 4.37, 22.118], [5.522, 2.622, 23.215], [4.05, 9.618, 21.827], [6.938, 0.654, 16.005], [7.869, 0.881, 20.096], [7.847, 4.294, 19.887], [8.267, 7.784, 20.032], [4.953, 2.951, 19.234], [8.912, 7.423, 15.108], [-0.881, 7.867, 23.643], [3.945, 4.296, 18.263], [4.373, 0.87, 23.641], [8.185, 7.865, 22.116], [4.366, 4.37, 23.647], [7.442, 9.55, 19.281], [2.939, 0.872, 22.115], [1.558, 7.867, 23.586], [5.517, 6.119, 23.219], [4.054, 2.622, 21.826], [6.749, 2.402, 19.5], [4.047, 6.122, 21.832], [0.607, 9.822, 19.062], [1.528, 9.617, 21.63], [1.514, 6.311, 19.507], [9.229, 4.143, 18.207], [5.968, 0.305, 18.449], [0.27, 9.614, 23.211], [9.459, 4.152, 16.165], [6.78, 9.617, 21.631], [7.945, 2.239, 15.888], [-0.884, 4.366, 23.645], [8.19, 0.866, 22.113], [5.52, 9.619, 23.213], [2.521, 2.96, 17.622], [4.185, 1.14, 16.438], [0.266, 6.114, 23.215], [5.862, 8.043, 19.543], [1.423, 2.709, 19.374], [4.551, 7.755, 15.009], [3.221, 2.476, 15.763], [7.64, 7.076, 16.384], [2.222, 9.817, 13.103], [5.458, 10.39, 16.728], [1.079, 5.584, 14.711], [2.55, 8.023, 14.192], [9.217, 4.17, 13.42], [1.695, 6.371, 12.336], [8.15, 5.99, 17.806], [3.218, 2.71, 12.138], [4.345, 8.696, 16.909], [0.071, 4.031, 14.739], [9.248, 9.948, 18.599], [9.576, 1.721, 15.041], [7.883, 9.558, 14.021], [7.581, 2.907, 17.726], [3.981, 3.1, 14.02], [6.005, 7.822, 13.202], [0.242, 4.783, 19.277], [6.082, 6.52, 11.598], [1.178, 10.346, 17.27]]}, "run_times": ["melt and quench of 2 cells with the learned potential PET-MAD, 64 runs (166 atoms): 2,006 to 6,057 s each on 4 vCPUs (AMD EPYC, Intel Xeon).", "r²SCAN relaxation, 127 runs (166 atoms): 87 to 971 s each on 16 vCPUs (AMD EPYC, Intel Xeon).", "HSE06 single point, 4 runs (166 atoms): 554 to 1,938 s each on 16 vCPUs (AMD EPYC, Intel Xeon)."]}